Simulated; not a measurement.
{"formula": "SrV2SiO8", "space_group": "P-3", "property": "spin–orbit splittings at the band edges", "method": {"name": "r²SCAN with spin–orbit coupling", "program": "dft", "known_error": "In our tests on 11 semiconductors with no atom heavier than tellurium, r²SCAN's split-off energies were typically 5% under the measured ones (in Carrier and Wei, arXiv:cond-mat/0403409), while its gaps are usually too narrow, and its spin splittings have had only one test against measurement (Sakano et al., arXiv:1205.3005)."}, "notes": ["The bands, and so the gap, were made self-consistent with spin–orbit coupling, with no atom moved.", "The crystal has an inversion, which with time reversal keeps every level twofold, so no band's spins are split.", "Coordinates of k are in the reciprocal axes of the conventional cell.", "The remaining notes are on the crystal's structure and ground state.", "In our tests on thirteen oxides of pentavalent V, the gap in r²SCAN was from 13% narrower than the measured one to 30% wider, and more often wider."], "structure": {"cell": {"a": 5.228, "c": 6.648}, "sites": [["Sr", "1a", 0, 0, 0], ["V", "2d", "1/3", "2/3", 0.2662], ["Si", "1b", 0, 0, 0.5], ["O", "2d", "1/3", "2/3", 0.019], ["O", "6g", 0.1029, 0.3061, 0.3401]], "relaxed_in": "r²SCAN", "starting_structure": "a calculated one from the Alexandria database"}, "values": {"r²SCAN_gap_without_the_coupling_eV": 3.53, "r²SCAN_gap_with_the_coupling_eV": 3.53, "valence_top_at": "A", "conduction_bottom_at": "near k = (0.46, −0.42, 0.12)", "valence_spin_splitting_meV": 0, "valence_spin_splitting_coefficient_α_eV_Å": 0, "conduction_spin_splitting_meV": 0, "conduction_spin_splitting_coefficient_α_eV_Å": 0}, "ground_state": {"method": "r²SCAN", "program": "dft", "energy_above_hull_meV_per_atom": 50, "magnetic_order": "none"}, "notes_on_the_results": {"notes": ["Without the coupling, the valence edge at A has three levels within 283 meV. With it, the second pair of levels there lies 277 meV lower than the first, and the third 289 meV lower. The closest fit to one threefold level has a split-off energy of 18 meV. That doesn't count as a value, since unrelated levels can fit so small an energy by chance.", "Without the coupling, the conduction edge isn't a threefold level that lies clear of the other bands, so it gets no split-off energy."]}, "run_times": {"this_property": ["r²SCAN+SOC single point with band energies (12 atoms, 72 k-points, with a search for the band edges over many further k-points): 8 s on 16 vCPUs (AMD EPYC)."]}}